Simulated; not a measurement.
{"formula": "C15H15NSe2", "space_group": "P-1", "property": "orbital make-up of the electronic states", "method": {"name": "r²SCAN+rVV10, with Löwdin's projections of the states", "program": "our DFT code", "known_error": "In our tests on 61 crystals, our DFT code and VASP agreed within 0.05 eV on a centre and 1 point on a share nine times in ten, but another choice of orbitals often changes a share by 10 to 60% of itself, and typically moves a centre by 0.1 eV, or by 0.3 for an early metal's d and 0.7 for a metal's p."}, "notes": ["Our DFT code projects the states on free atoms' orbitals, made orthogonal by Löwdin's method, and our own script averages over energy, so counts and shares are approximate.", "A shell's centre is the mean energy of the middle 80% of its filled states, over all its element's atoms, and its marks are the means around their 10% and 90% points. Its count includes its share of the bonds, so a formally empty shell has one too.", "Energies are from the valence-band top, and states are counted down to −12 eV. A shell may have gaps between its marks, so its centre is a mean and needn't be a level. Weight in a distant band can pull a mark far out, and the centre too.", "The shares of the highest filled and the lowest empty state are means over any states that are degenerate with them. Those within 0.3 eV can differ, since a flatter band nearby can outweigh that state.", "The rest of the states lies in shells that aren't named, such as most elements' outer s, or in no orbital, as between the atoms.", "These states are calculated without spin–orbit coupling, which would split Se 4p.", "The remaining notes are on the crystal's structure and ground state.", "In a crystal of molecules, the gap in r²SCAN+rVV10 was typically 35 to 45% narrower than by G₀W₀ in our tests."], "caution": "Some of these results are doubtful; see the notes after them.", "values": {"filled_shells": {"C 2p": {"electrons_per_atom": 2.9, "centre_eV": -5.21, "lower_mark_eV": -9.4, "upper_mark_eV": -1.6}, "H 1s": {"electrons_per_atom": 0.7, "centre_eV": -6.04, "lower_mark_eV": -10.0, "upper_mark_eV": -3.1}, "N 2p": {"electrons_per_atom": 3.6, "centre_eV": -4.04, "lower_mark_eV": -10.2, "upper_mark_eV": -1.3}, "Se 4p": {"electrons_per_atom": 3.9, "centre_eV": -1.9, "lower_mark_eV": -5.4, "upper_mark_eV": -0.1}}, "shares_within_0.3_eV_of_the_valence_band_top_percent": {"Se 4p": 87, "C 2p": 7, "H 1s": 4, "the rest": 2}, "shares_within_0.3_eV_of_the_conduction_band_bottom_percent": {"C 2p": 65, "N 2p": 15, "Se 4p": 9, "H 1s": 3, "the rest": 9}, "shares_of_the_highest_filled_state_percent": {"Se 4p": 87, "C 2p": 8, "H 1s": 3, "the rest": 2}, "shares_of_the_lowest_empty_state_percent": {"C 2p": 66, "Se 4p": 11, "N 2p": 11, "H 1s": 2, "the rest": 9}}, "structure": {"cell": {"a": 8.255, "b": 8.909, "c": 9.431, "alpha": 100.81, "beta": 90.06, "gamma": 107.46}, "sites": [["C", "2i", 0.0309, 0.3075, 0.1074], ["C", "2i", 0.037, 0.25, 0.683], ["C", "2i", 0.1251, 0.7986, 0.4089], ["C", "2i", 0.1217, 0.14, 0.6998], ["C", "2i", 0.16, 0.2612, 0.1856], ["C", "2i", 0.1851, 0.4888, 0.3989], ["C", "2i", 0.2065, 0.1264, 0.1227], ["C", "2i", 0.2355, 0.349, 0.3225], ["C", "2i", 0.2478, 0.4597, 0.8199], ["C", "2i", 0.2799, 0.1973, 0.7749], ["C", "2i", 0.3037, 0.6325, 0.8963], ["C", "2i", 0.3242, 0.0767, 0.1917], ["C", "2i", 0.3453, 0.3595, 0.835], ["C", "2i", 0.3536, 0.2973, 0.3908], ["C", "2i", 0.398, 0.1625, 0.327], ["H", "2i", 0.0192, 0.2553, -0.0078], ["H", "2i", 0.05, 0.4705, 0.3788], ["H", "2i", 0.0568, 0.4372, 0.125], ["H", "2i", 0.0652, 0.0135, 0.6542], ["H", "2i", 0.1007, 0.7665, 0.5151], ["H", "2i", 0.1502, 0.0595, 0.0168], ["H", "2i", 0.1884, 0.9273, 0.4253], ["H", "2i", 0.2186, 0.5144, 0.5146], ["H", "2i", 0.2734, 0.6415, 1.0102], ["H", "2i", 0.3509, 0.1156, 0.7876], ["H", "2i", 0.3574, 0.9716, 0.1389], ["H", "2i", 0.4093, 0.3623, 0.4975], ["H", "2i", 0.4408, 0.6867, 0.8935], ["H", "2i", 0.469, 0.4074, 0.8931], ["H", "2i", 0.4893, 0.1259, 0.3842], ["N", "2i", 0.0992, 0.4052, 0.7436], ["Se", "2i", 0.1986, 0.7715, 0.8175], ["Se", "2i", 0.2927, 0.6931, 0.331]], "relaxed_in": "r²SCAN+rVV10", "starting_structure": "a measured one from the Crystallography Open Database"}, "ground_state": {"method": "r²SCAN+rVV10", "program": "our DFT code", "energy_above_hull_meV_per_atom": 176, "magnetic_order": "none"}, "notes_on_the_results": {"notes": ["What a shell has below the lowest energy that is counted, as in the 2s bands of N, O and F, is left out, so its count can be short. That limit may run through a band here, so the marks and centres of N 2p may depend on it."]}, "run_times": {"this_property": ["Our DFT code, r²SCAN+rVV10 single point with density of states (66 atoms, 36 k-points, 294-point k-mesh for the density of states): 2.4 min on 16 vCPUs (AMD EPYC)."]}}